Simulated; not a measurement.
{"series": "Responses to fields and strains: GaN with 4 Li on cation sites and 4 X on cation sites, in a cell of 48 formula units, stress-free", "what_changes": "the element X", "about": "These values are gathered from the members' own records, and the series may have further members that aren't given here. A pair of members is compared in the methods that have both. The methods disagree on it if two put it in opposite orders, each by more than any stated margin, and it's otherwise too close to tell if one is within that margin. Signs are counted likewise. A percentage is null where the mean size is within the margin. Agreement between methods doesn't show that they're right.", "quantities": [{"quantity": "the wurtzite phase's static permittivity along c", "methods_and_checks": ["DFT, for one domain at 0 K, from structures that the learned potential PET-MAD proposed. Each functional has its own relaxations. Against measurements, the static permittivity of stress-free cells in r²SCAN+rVV10 had errors of +0 to +1% (2 values) in GaN."], "members": [{"member": "Nb", "r²SCAN+rVV10": 16.08, "r²SCAN": 16.29, "PBEsol": 17.12, "LDA": 16.44, "HSE06": 15.75}, {"member": "Ta", "r²SCAN+rVV10": 14.93, "r²SCAN": 15.1, "PBEsol": 15.92, "LDA": 15.38, "HSE06": 14.63}, {"member": "P", "r²SCAN+rVV10": 12.58, "r²SCAN": 12.8, "PBEsol": 13.49, "LDA": 12.96, "HSE06": 12.57}], "agreement": {"margin": 0.05, "all methods": {"on_each_member's_sign": {"agree": 3, "disagree": 0}, "on_each_pair's_order": {"agree": 3, "disagree": 0}}, "r²SCAN against r²SCAN+rVV10": {"on_each_member's_sign": {"agree": 3, "disagree": 0}, "on_each_pair's_order": {"agree": 3, "disagree": 0}, "mean_difference": 0.2, "mean_absolute_difference_as_percent_of_the_mean_size": 1.4, "mean_absolute_difference_in_changes_between_members_as_percent_of_their_mean_size": 1.4}, "PBEsol against r²SCAN+rVV10": {"on_each_member's_sign": {"agree": 3, "disagree": 0}, "on_each_pair's_order": {"agree": 3, "disagree": 0}, "mean_difference": 0.98, "mean_absolute_difference_as_percent_of_the_mean_size": 6.7, "mean_absolute_difference_in_changes_between_members_as_percent_of_their_mean_size": 3.7}, "LDA against r²SCAN+rVV10": {"on_each_member's_sign": {"agree": 3, "disagree": 0}, "on_each_pair's_order": {"agree": 3, "disagree": 0}, "mean_difference": 0.397, "mean_absolute_difference_as_percent_of_the_mean_size": 2.7, "mean_absolute_difference_in_changes_between_members_as_percent_of_their_mean_size": 2.6}, "HSE06 against r²SCAN+rVV10": {"on_each_member's_sign": {"agree": 3, "disagree": 0}, "on_each_pair's_order": {"agree": 3, "disagree": 0}, "mean_difference": -0.213, "mean_absolute_difference_as_percent_of_the_mean_size": 1.5, "mean_absolute_difference_in_changes_between_members_as_percent_of_their_mean_size": 9.1}}}, {"quantity": "the wurtzite phase's e33, in C/m²", "methods_and_checks": ["DFT, for one domain at 0 K, from structures that the learned potential PET-MAD proposed. Each functional has its own relaxations. This quantity wasn't checked against measurements in GaN."], "members": [{"member": "Nb", "r²SCAN+rVV10": 0.86, "r²SCAN": 0.74, "PBEsol": 0.82, "LDA": 0.92, "HSE06": 0.72}, {"member": "Ta", "r²SCAN+rVV10": 0.87, "r²SCAN": 0.75, "PBEsol": 0.84, "LDA": 0.92, "HSE06": 0.77}, {"member": "P", "r²SCAN+rVV10": 0.48, "r²SCAN": 0.35, "PBEsol": 0.45, "LDA": 0.53, "HSE06": 0.31}], "agreement": {"margin": 0.015, "all methods": {"on_each_member's_sign": {"agree": 3, "disagree": 0}, "on_each_pair's_order": {"agree": 2, "disagree": 0, "too_close_to_tell": 1}}, "r²SCAN against r²SCAN+rVV10": {"on_each_member's_sign": {"agree": 3, "disagree": 0}, "on_each_pair's_order": {"agree": 2, "disagree": 0, "too_close_to_tell": 1}, "mean_difference": -0.123, "mean_absolute_difference_as_percent_of_the_mean_size": 16.7, "mean_absolute_difference_in_changes_between_members_as_percent_of_their_mean_size": 2.6}, "PBEsol against r²SCAN+rVV10": {"on_each_member's_sign": {"agree": 3, "disagree": 0}, "on_each_pair's_order": {"agree": 2, "disagree": 0, "too_close_to_tell": 1}, "mean_difference": -0.0333, "mean_absolute_difference_as_percent_of_the_mean_size": 4.5, "mean_absolute_difference_in_changes_between_members_as_percent_of_their_mean_size": 2.6}, "LDA against r²SCAN+rVV10": {"on_each_member's_sign": {"agree": 3, "disagree": 0}, "on_each_pair's_order": {"agree": 2, "disagree": 0, "too_close_to_tell": 1}, "mean_difference": 0.0533, "mean_absolute_difference_as_percent_of_the_mean_size": 7.2, "mean_absolute_difference_in_changes_between_members_as_percent_of_their_mean_size": 2.6}, "HSE06 against r²SCAN+rVV10": {"on_each_member's_sign": {"agree": 3, "disagree": 0}, "on_each_pair's_order": {"agree": 2, "disagree": 0, "too_close_to_tell": 1}, "mean_difference": -0.137, "mean_absolute_difference_as_percent_of_the_mean_size": 18.6, "mean_absolute_difference_in_changes_between_members_as_percent_of_their_mean_size": 17.9}}}, {"quantity": "the wurtzite phase's d33 with its plane clamped, in pm/V", "methods_and_checks": ["DFT, for one domain at 0 K, from structures that the learned potential PET-MAD proposed. Each functional has its own relaxations. This quantity wasn't checked against measurements in GaN."], "members": [{"member": "Nb", "r²SCAN+rVV10": 2.97, "r²SCAN": 2.56, "PBEsol": 3.01, "LDA": 3.16, "HSE06": 2.52}, {"member": "Ta", "r²SCAN+rVV10": 2.99, "r²SCAN": 2.63, "PBEsol": 3.08, "LDA": 3.19, "HSE06": 2.7}, {"member": "P", "r²SCAN+rVV10": 1.49, "r²SCAN": 1.11, "PBEsol": 1.49, "LDA": 1.62, "HSE06": 0.99}], "agreement": {"margin": 0.05, "all methods": {"on_each_member's_sign": {"agree": 3, "disagree": 0}, "on_each_pair's_order": {"agree": 2, "disagree": 0, "too_close_to_tell": 1}}, "r²SCAN against r²SCAN+rVV10": {"on_each_member's_sign": {"agree": 3, "disagree": 0}, "on_each_pair's_order": {"agree": 2, "disagree": 0, "too_close_to_tell": 1}, "mean_difference": -0.383, "mean_absolute_difference_as_percent_of_the_mean_size": 15.4, "mean_absolute_difference_in_changes_between_members_as_percent_of_their_mean_size": 3.3}, "PBEsol against r²SCAN+rVV10": {"on_each_member's_sign": {"agree": 3, "disagree": 0}, "on_each_pair's_order": {"agree": 2, "disagree": 0, "too_close_to_tell": 1}, "mean_difference": 0.0433, "mean_absolute_difference_as_percent_of_the_mean_size": 1.7, "mean_absolute_difference_in_changes_between_members_as_percent_of_their_mean_size": 6.0}, "LDA against r²SCAN+rVV10": {"on_each_member's_sign": {"agree": 3, "disagree": 0}, "on_each_pair's_order": {"agree": 2, "disagree": 0, "too_close_to_tell": 1}, "mean_difference": 0.173, "mean_absolute_difference_as_percent_of_the_mean_size": 7.0, "mean_absolute_difference_in_changes_between_members_as_percent_of_their_mean_size": 4.7}, "HSE06 against r²SCAN+rVV10": {"on_each_member's_sign": {"agree": 3, "disagree": 0}, "on_each_pair's_order": {"agree": 2, "disagree": 0, "too_close_to_tell": 1}, "mean_difference": -0.413, "mean_absolute_difference_as_percent_of_the_mean_size": 16.6, "mean_absolute_difference_in_changes_between_members_as_percent_of_their_mean_size": 14.0}}}, {"quantity": "the wurtzite phase's thickness coupling kt², in %", "methods_and_checks": ["DFT, for one domain at 0 K, from structures that the learned potential PET-MAD proposed. Each functional has its own relaxations. This quantity wasn't checked against measurements in GaN."], "members": [{"member": "Nb", "r²SCAN+rVV10": 1.8, "r²SCAN": 1.3, "PBEsol": 1.6, "LDA": 2.0, "HSE06": 1.3}, {"member": "Ta", "r²SCAN+rVV10": 1.9, "r²SCAN": 1.5, "PBEsol": 1.8, "LDA": 2.1, "HSE06": 1.6}, {"member": "P", "r²SCAN+rVV10": 0.6, "r²SCAN": 0.3, "PBEsol": 0.6, "LDA": 0.7, "HSE06": 0.3}], "agreement": {"margin": 0.15, "all methods": {"on_each_member's_sign": {"agree": 3, "disagree": 0}, "on_each_pair's_order": {"agree": 2, "disagree": 0, "too_close_to_tell": 1}}, "r²SCAN against r²SCAN+rVV10": {"on_each_member's_sign": {"agree": 3, "disagree": 0}, "on_each_pair's_order": {"agree": 2, "disagree": 0, "too_close_to_tell": 1}, "mean_difference": -0.4, "mean_absolute_difference_as_percent_of_the_mean_size": 27.9, "mean_absolute_difference_in_changes_between_members_as_percent_of_their_mean_size": 15.4}, "PBEsol against r²SCAN+rVV10": {"on_each_member's_sign": {"agree": 3, "disagree": 0}, "on_each_pair's_order": {"agree": 2, "disagree": 0, "too_close_to_tell": 1}, "mean_difference": -0.1, "mean_absolute_difference_as_percent_of_the_mean_size": 7.0, "mean_absolute_difference_in_changes_between_members_as_percent_of_their_mean_size": 15.4}, "LDA against r²SCAN+rVV10": {"on_each_member's_sign": {"agree": 3, "disagree": 0}, "on_each_pair's_order": {"agree": 2, "disagree": 0, "too_close_to_tell": 1}, "mean_difference": 0.167, "mean_absolute_difference_as_percent_of_the_mean_size": 11.6, "mean_absolute_difference_in_changes_between_members_as_percent_of_their_mean_size": 7.7}, "HSE06 against r²SCAN+rVV10": {"on_each_member's_sign": {"agree": 3, "disagree": 0}, "on_each_pair's_order": {"agree": 2, "disagree": 0, "too_close_to_tell": 1}, "mean_difference": -0.367, "mean_absolute_difference_as_percent_of_the_mean_size": 25.6, "mean_absolute_difference_in_changes_between_members_as_percent_of_their_mean_size": 15.4}}}, {"quantity": "the wurtzite phase's C33, in GPa", "methods_and_checks": ["DFT, for one domain at 0 K, from structures that the learned potential PET-MAD proposed. Each functional has its own relaxations. Against measurements, the stiffness of stress-free cells in r²SCAN+rVV10 had errors of −2 to +5% (5 values) in GaN."], "members": [{"member": "Nb", "r²SCAN+rVV10": 291.0, "r²SCAN": 287.0, "PBEsol": 272.0, "LDA": 290.0, "HSE06": 286.0}, {"member": "Ta", "r²SCAN+rVV10": 290.0, "r²SCAN": 286.0, "PBEsol": 272.0, "LDA": 290.0, "HSE06": 285.0}, {"member": "P", "r²SCAN+rVV10": 322.0, "r²SCAN": 314.0, "PBEsol": 302.0, "LDA": 325.0, "HSE06": 311.0}], "agreement": {"margin": 1.5, "all methods": {"on_each_member's_sign": {"agree": 3, "disagree": 0}, "on_each_pair's_order": {"agree": 2, "disagree": 0, "too_close_to_tell": 1}}, "r²SCAN against r²SCAN+rVV10": {"on_each_member's_sign": {"agree": 3, "disagree": 0}, "on_each_pair's_order": {"agree": 2, "disagree": 0, "too_close_to_tell": 1}, "mean_difference": -5.33, "mean_absolute_difference_as_percent_of_the_mean_size": 1.8, "mean_absolute_difference_in_changes_between_members_as_percent_of_their_mean_size": 12.5}, "PBEsol against r²SCAN+rVV10": {"on_each_member's_sign": {"agree": 3, "disagree": 0}, "on_each_pair's_order": {"agree": 2, "disagree": 0, "too_close_to_tell": 1}, "mean_difference": -19.0, "mean_absolute_difference_as_percent_of_the_mean_size": 6.3, "mean_absolute_difference_in_changes_between_members_as_percent_of_their_mean_size": 6.2}, "LDA against r²SCAN+rVV10": {"on_each_member's_sign": {"agree": 3, "disagree": 0}, "on_each_pair's_order": {"agree": 2, "disagree": 0, "too_close_to_tell": 1}, "mean_difference": 0.667, "mean_absolute_difference_as_percent_of_the_mean_size": 0.4, "mean_absolute_difference_in_changes_between_members_as_percent_of_their_mean_size": 12.5}, "HSE06 against r²SCAN+rVV10": {"on_each_member's_sign": {"agree": 3, "disagree": 0}, "on_each_pair's_order": {"agree": 2, "disagree": 0, "too_close_to_tell": 1}, "mean_difference": -7.0, "mean_absolute_difference_as_percent_of_the_mean_size": 2.3, "mean_absolute_difference_in_changes_between_members_as_percent_of_their_mean_size": 18.8}}}]}